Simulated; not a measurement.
{"formula": "Li3AgBr4", "space_group": "Pmn2_1", "property": "electric field gradients and quadrupole couplings", "method": {"name": "r²SCAN+rVV10", "program": "dft", "known_error": "In our tests on 74 crystals, 83 quadrupole couplings of various elements lay typically 10% from the measured ones, and within 25% four times in five, though small ones can be far off."}, "notes": ["The gradients are for atoms at rest. Vzz is the tensor's principal value of largest size. A coupling is the size of eQVzz/h, for the isotope's tabulated quadrupole moment Q (Stone, IAEA, INDC(NDS)-0833, 2021). A site's number counts its element's sites in the structure's order.", "The remaining notes are on the crystal's structure and ground state.", "r²SCAN+rVV10 puts Cu's and Ag's filled d levels too high, so such a compound's gap is typically 1 to 2 eV too narrow, and can close."], "caution": "Some of these results are doubtful; see the notes after them.", "values": {"sites": {"Li1": {"Vzz_1e21_V_per_m2": -0.014, "asymmetry": 0.25, "isotope": "7Li", "quadrupole_coupling_size_MHz": 0.014, "highest_NQR_line_MHz": 0.007}, "Li2": {"Vzz_1e21_V_per_m2": 0.009, "asymmetry": 0.98, "isotope": "7Li", "quadrupole_coupling_size_MHz": 0.0086, "highest_NQR_line_MHz": 0.0049}, "Ag": {"Vzz_1e21_V_per_m2": 0.2, "asymmetry": 0.66}, "Br1": {"Vzz_1e21_V_per_m2": 6.86, "asymmetry": 0.18, "Vzz_axis": "towards a neighbouring Ag", "isotope": "79Br", "quadrupole_coupling_size_MHz": 51.2, "highest_NQR_line_MHz": 25.7}, "Br2": {"Vzz_1e21_V_per_m2": 6.65, "asymmetry": 0.07, "Vzz_axis": "along c (towards a neighbouring Ag)", "isotope": "79Br", "quadrupole_coupling_size_MHz": 49.7, "highest_NQR_line_MHz": 24.9}, "Br3": {"Vzz_1e21_V_per_m2": 7.17, "asymmetry": 0.03, "Vzz_axis": "towards a neighbouring Ag", "isotope": "79Br", "quadrupole_coupling_size_MHz": 53.5, "highest_NQR_line_MHz": 26.8}}}, "structure": {"cell": {"a": 8.37, "b": 7.235, "c": 6.762}, "sites": [["Li", "2a", 0, 0.171, 0], ["Li", "4b", 0.2492, 0.6661, 0.0017], ["Ag", "2a", 0, 0.8345, 0.4986], ["Br", "2a", 0, 0.1861, 0.6294], ["Br", "2a", 0, 0.8379, 0.0994], ["Br", "4b", 0.2377, 0.3412, 0.1307]], "relaxed_in": "r²SCAN+rVV10", "starting_structure": "a calculated one from the Alexandria database"}, "ground_state": {"method": "r²SCAN+rVV10", "program": "dft", "energy_above_hull_meV_per_atom": 28, "magnetic_order": "none"}, "notes_on_the_results": {"notes": ["By Löwdin's projections, Br1's p orbital along the axis of Vzz holds 1.87 electrons, and the two across it 1.92 each on average; Br2's p orbital along the axis of Vzz holds 1.87 electrons, and the two across it 1.92 each on average; Br3's p orbital along the axis of Vzz holds 1.87 electrons, and the two across it 1.92 each on average. These counts move charge from anions to cations, so they compare only between sites with like neighbours, and to about 0.03 electron. In our tests an imbalance of under 0.2 electron followed the gradient poorly.", "Where the asymmetry is near 1, Vzz's sign and axis say little."]}, "run_times": {"this_property": ["r²SCAN+rVV10 single point with electric field gradients (16 atoms, 96 k-points): 5 s on 16 vCPUs (AMD EPYC).", "r²SCAN+rVV10 single point (16 atoms, 96 k-points): 7 s on 16 vCPUs (AMD EPYC).", "Together these used 3.2 vCPU-minutes."]}}